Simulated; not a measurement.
{"step": "CH3CHC* → CH2CHC* + H*", "face": "TiN(100)", "about": "Part of a network of reactions for the thermal atomic layer deposition of TiN on itself. The slab was cut from the crystal at rev-vdW-DF2's lattice (a = 4.230 Å), and is 6.4 Å thick, with its lowest 50% of atoms held and N and Ti outermost. In rev-vdW-DF2 it had the lowest surface energy of 6 endings with the film's own formula, of 6 low-index faces that aren't polar, each in its smallest cell. In rev-vdW-DF2's tests of this slab with Cl, CO and an adatom, a finer k-mesh than the energies' moved an energy of adsorption by up to 0.03 eV (1.4%), a wider cell (where the site was the same) by 0.010 eV (0.5%), and more held layers by 0.12 eV (6.2%), where the percentages are of those energies' mean size. Its low work function can bring the program's warning of density in the vacuum, but 7.5 Å more vacuum moved the energies of NH₃, NH₂ and Br by under 0.001 eV (0.1% of their binding). Vibrations are taken on a rigid slab, so by the reduced mass the stretch of a bond to one of its N, other than H's, can be a quarter or more too low.", "method": "Plane-wave PAW DFT in our DFT code. rev-vdW-DF2 made the structures and vibrations, from starts that learned potentials proposed, and r²SCAN+rVV10, optB88-vdW and RPBE are single points on those structures. optB88-vdW is close kin to rev-vdW-DF2, so their agreement shows little, and RPBE has no dispersion, so it binds large fragments too weakly. A star marks what is adsorbed. Each fragment is alone in its cell on a clean face, where a film that grows is crowded and rough. Energies are electronic, with no zero-point energy unless they say so. The slab is Ti48N48, with its lowest 48 atoms held, in a cell of 1.07 nm² by 25 Å, with a dipole correction. Its k-mesh is 2×2 shifted for structures and 3×3 for energies, which are extrapolated from a Gaussian smearing of 0.2 eV. Each energy had a search for lower electronic states. rev-vdW-DF2's also tested for a magnet, and the other methods have spin only where it found one. Wavenumbers are with the slab held still, so by the reduced mass the stretch of a bond to one of its atoms is too low, by up to about half where that atom is much the lighter. Reactants and products are each at their lowest found, and apart, from runs that aren't among those timed here. Atoms count as bonded within 1.22 times the sum of their covalent radii plus 0.1 Å, and hollows of different stacking aren't told apart.", "search": "The learned potential PET-MAD began 18 scans and 40 guesses with the bonds half made, and refined the lowest, which it also tried at 24 other places. Another learned potential climbed from 32 copies of the lowest tops. DFT tried 1 of the lowest paths, and a lower one may exist. Moves between sites and conformers are taken to be faster than the step. One calculator jumped between all these structures, which is the likely cause of any warning on its trajectory's energy.", "known_errors": ["Against 15 barriers of small molecules on Ru, Rh, Ir and NiAl, derived from measurements (three are those of functionals that match molecular beams, one of them RPBE), the mean absolute error was 0.41 eV (46% of the mean size) in rev-vdW-DF2, 0.50 (55%) in r²SCAN+rVV10, 0.35 (39%) in optB88-vdW and 0.16 (18%) in RPBE. On average rev-vdW-DF2 put the 7 from the gas 0.56 eV (77%) too low, the 5 splittings on the surface 0.29 eV (31%) too low and the 3 recombinations 0.28 eV (22%) too high. In rev-vdW-DF2, 29 differences between them of over 0.2 eV (0.87 on average) were 58% off, and 86% had the right sign. So rev-vdW-DF2 missed our pass mark (0.2 eV and 25%, with differences under 50% off and 85% right in sign). RPBE met it. Trends between faces are barely tested. No measured case had a halogen, a precursor or a large ligand, or was on Mo or a silicide.", "A random 162 steps were searched again on PET-MAD alone, about three times as hard and from another seed. In rev-vdW-DF2 its top was over 0.1 eV lower (about 14% of a typical barrier) in 24, and that much higher in 11. Only 10 of the lower ones were converged saddles that lead to the products, and those were at most 0.5 eV lower.", "As a test of the program alone, VASP made r²SCAN+rVV10 single points on the same structures for 1099 steps of smaller fragments without spin. Its barriers differed from our DFT code's by a mean 0.004 eV (0.6% of their mean size), and by at most 0.03."], "outcome": "The top is a saddle that was converged on DFT's forces, with a negative curvature along its mode. DFT relaxations from its two sides gave the structures before and after it. Those could stop at 0.05 eV/Å, so either may be a shelf and no true minimum.", "top_above_the_reactants_eV": {"rev-vdW-DF2": 1.2, "r²SCAN+rVV10": 1.18, "optB88-vdW": 1.27, "RPBE": 1.49, "range": "0.31 eV, 24% of their mean size (0.09 eV without RPBE)"}, "reaction_energy_eV": {"rev-vdW-DF2": 0.94, "r²SCAN+rVV10": 0.71, "optB88-vdW": 0.84, "RPBE": 1.09, "range": "0.38 eV, 42% of their mean size (0.23 eV without RPBE)", "signs": "agree"}, "rates": {"about": "By transition-state theory, at kT/h over the highest in free energy of the top and the two sides, with no tunnelling, diffusion or count of equivalent paths. Where two fragments meet, a constant is per site, and is to be multiplied by both coverages. The adsorbate's atoms vibrate harmonically on a rigid slab, with imaginary modes and those under 50 cm⁻¹ raised to that, which understates the entropy of what is loosely bound.", "°C": [200, 300, 400], "forward": {"rev-vdW-DF2_zero_point_change_to_the_top_eV": -0.15, "rev-vdW-DF2_prefactor_over_the_top_at_300_°C_per_s": "1.0e+12", "log10_rate_constant_per_s": {"rev-vdW-DF2": [0.9, 2.8, 4.2], "r²SCAN+rVV10": [1.1, 3.0, 4.3], "optB88-vdW": [0.1, 2.2, 3.7], "RPBE": [-2.2, 0.3, 2.0], "range": [3.3, 2.7, 2.3], "range_without_RPBE": [1.0, 0.8, 0.6]}}, "backward": {"rev-vdW-DF2_zero_point_change_to_the_top_eV": 0.03, "rev-vdW-DF2_prefactor_over_the_top_at_300_°C_per_s": "3.3e+12", "log10_rate_constant_per_s": {"rev-vdW-DF2": [9.4, 10.0, 10.3], "r²SCAN+rVV10": [7.2, 8.2, 8.8], "optB88-vdW": [7.7, 8.5, 9.1], "RPBE": [8.0, 8.8, 9.3], "range": [2.2, 1.8, 1.5], "range_without_RPBE": [2.2, 1.8, 1.5]}}}, "in_rev-vdW-DF2": {"apart": {"CH3CHC*": "C to 1 N and 2 Ti; C to 1 Ti", "CH2CHC*": "C to 1 N and 2 Ti; C to 1 Ti", "H*": "H to 1 Ti"}, "along_the_path": {"before": {"eV_against_the_top_on_the_structures_mesh": -1.12, "parting_C4–H5_Å": 1.1, "bonded": "C to 1 N and 2 Ti"}, "top": {"eV_against_the_top_on_the_structures_mesh": 0.0, "parting_C4–H5_Å": 1.58, "bonded": "C to 1 N and 2 Ti; C to 1 Ti; H to 1 N and 1 Ti"}, "after": {"eV_against_the_top_on_the_structures_mesh": -0.05, "parting_C4–H5_Å": 1.89, "bonded": "C to 1 N and 2 Ti; C to 1 Ti; H to 1 N and 1 Ti"}}, "at_the_top": {"bonds_to_the_slab_Å": {"C1–N(s)": [1.42], "C1–Ti(s)": [2.12, 2.37], "C4–Ti(s)": [2.38], "H5–N(s)": [1.2], "H5–Ti(s)": [1.97]}, "own_bonds_Å": {"C1–C2": 1.38, "C2–H3": 1.1, "C2–C4": 1.48, "C4–H6": 1.11, "C4–H7": 1.1}, "bader_charge_e": -0.25, "bader_charges_e": {"C1": -0.16, "C2": -0.09, "H3": 0.02, "C4": -0.34, "H5": 0.33, "H6": -0.01, "H7": -0.01}, "work_function_eV": {"clean": 3.17, "with_it": 3.39}, "d_band_centre_of_the_bonded_atoms_when_clean_eV": 0.79, "largest_move_of_a_slab_atom_Å": 0.19, "wavenumbers_cm-1": "859i 160 241 287 367 488 544 592 716 764 925 974 1038 1100 1221 1380 1436 1524 2867 2995 3035", "structure_Å": "C1 0.00 0.00 1.23; C2 -0.55 0.73 2.26; H3 -0.87 0.21 3.17; C4 -0.61 2.21 2.19; H5 -1.70 2.32 1.05; H6 0.40 2.67 2.21; H7 -1.21 2.69 2.97; Ti(s) -1.97 0.04 -0.10; Ti(s) 0.60 -1.57 -0.05; N(s) 0.21 0.65 -0.02; Ti(s) -0.16 2.81 -0.08; N(s) -2.34 2.23 0.03"}}, "run_times": ["a search for a fragment's poses with the learned potential PET-MAD (103 atoms): 521 s on 16 vCPUs (AMD EPYC).", "a search for a step's saddles with the learned potential PET-MAD (103 atoms): 963 s on 16 vCPUs (AMD EPYC).", "rev-vdW-DF2 search for a saddle and its ends in our DFT code, with the learned potential PET-MAD choosing the steps (103 atoms): 366 s on 16 vCPUs (AMD EPYC).", "rev-vdW-DF2 relaxation of a slab in our DFT code (96 atoms): 72 s on 16 vCPUs (Intel Xeon).", "rev-vdW-DF2 single point on a slab in our DFT code, with a search for lower electronic states, 3 runs (96 to 103 atoms): 53 to 339 s each on 16 vCPUs (AMD EPYC, Intel Xeon).", "r²SCAN+rVV10 single point on a slab in our DFT code, with a search for lower electronic states, 2 runs (96 to 103 atoms): 141 to 164 s each on 16 vCPUs (AMD EPYC).", "optB88-vdW single point on a slab in our DFT code, with a search for lower electronic states, 2 runs (96 to 103 atoms): 53 to 76 s each on 16 vCPUs (AMD EPYC, Intel Xeon).", "RPBE single point on a slab in our DFT code, with a search for lower electronic states, 2 runs (96 to 103 atoms): 95 to 125 s each on 16 vCPUs (Intel Xeon).", "searches for saddles and their ends with a learned potential, and not DFT (103 atoms): 22 s on one shared H100.", "rev-vdW-DF2 force constants of an adsorbate by finite differences in our DFT code, 2 runs (103 atoms): 365 to 627 s each on 16 vCPUs (AMD EPYC, Intel Xeon)."]}